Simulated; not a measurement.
{"formula": "La5Mg4Al", "space_group": "P4/mmm", "property": "orbital make-up of the electronic states", "method": {"name": "r²SCAN, with Löwdin's projections of the states", "program": "our DFT code", "known_error": "In our tests on 61 crystals, our DFT code and VASP agreed within 0.05 eV on a centre and 1 point on a share nine times in ten, but another choice of orbitals often changes a share by 10 to 60% of itself, and typically moves a centre by 0.1 eV, or by 0.3 for an early metal's d and 0.7 for a metal's p."}, "notes": ["Our DFT code projects the states on free atoms' orbitals, made orthogonal by Löwdin's method, and our own script averages over energy, so counts and shares are approximate.", "A shell's centre is the mean energy of the middle 80% of its filled states, over all its element's atoms, and its marks are the means around their 10% and 90% points. Its count includes its share of the bonds, so a formally empty shell has one too.", "Energies are from the Fermi level, and states are counted down to −12 eV, or −17 for La 5d and Al 3p. A shell may have gaps between its marks, so its centre is a mean and needn't be a level. Weight in a distant band can pull a mark far out, and the centre too.", "Densities of states are of both spins, and are converged to about 5%, except beside narrow peaks and in dips. Those at the Fermi level are averaged over about 0.1 eV, so beside a steep edge they take in its tail.", "The rest of the states lies in shells that aren't named, such as most elements' outer s, or in no orbital, as between the atoms. Most metals' empty p shells aren't projected on, so their neighbours' counts and shares take in part of that weight.", "The d shell of La is wide enough to take in part of the neighbours' states, so its weight in the filled states and at the Fermi level can be too high.", "The f shell of La is empty in the free atom, so its count is mixed in from other states, and its weight in the filled states and at the Fermi level depends much on the projection."], "caution": "The crystal's structure or ground state is in some doubt; see the notes after the results.", "structure": {"cell": {"a": 3.915, "c": 20.087}, "sites": [["La", "1a", 0, 0, 0], ["La", "2g", 0, 0, 0.2039], ["La", "2g", 0, 0, 0.4101], ["Mg", "2h", 0.5, 0.5, 0.1016], ["Mg", "2h", 0.5, 0.5, 0.3047], ["Al", "1d", 0.5, 0.5, 0.5]], "relaxed_in": "r²SCAN", "starting_structure": "a calculated one from the Alexandria database"}, "values": {"filled_shells": {"La 5d": {"electrons_per_atom": 2.6, "centre_eV": -1.21, "lower_mark_eV": -3.0, "upper_mark_eV": -0.2}, "La 4f": {"electrons_per_atom": 0.1, "centre_eV": -0.71, "lower_mark_eV": -2.0, "upper_mark_eV": -0.1}, "Al 3p": {"electrons_per_atom": 2.0, "centre_eV": -1.48, "lower_mark_eV": -3.0, "upper_mark_eV": -0.4}}, "states_at_the_fermi_level_per_eV_per_atom": 0.79, "mean_states_per_eV_per_atom_in_ranges_from_the_fermi_level": {"−1.5 to 0 eV": 0.9, "−0.3 to 0 eV": 0.9, "0 to 0.3 eV": 0.95, "0 to 1.5 eV": 1.07}, "shares_at_the_fermi_level_percent": {"La 5d": 67, "Al 3p": 7, "La 4f": 7, "the rest": 19}, "states_at_the_fermi_level_per_eV_per_atom_of_its_element": {"La 5d": 1.07, "La 4f": 0.11, "Al 3p": 0.55}}, "ground_state": {"method": "r²SCAN", "program": "our DFT code", "energy_above_hull_meV_per_atom": 17, "magnetic_order": "ferromagnetic", "kind_of_order_is_decided_in_this_method": false}, "notes_on_the_results": {"notes": ["Within 1.5 eV of the Fermi level the density of states, per eV and atom and averaged over about 0.1 eV, is highest (1.55) at the upper end of that range. Within 1.5 eV of the Fermi level it is lowest (0.45) at +0.50 eV.", "The remaining notes are on the crystal's structure and ground state.", "The magnetic order is undecided, since a rougher run with opposed spins, which are slight within the atomic spheres, ended near or below parallel spins and wasn't followed up. DFT often gives a metal weak moments that the real one lacks, so this one's may not be real."]}, "run_times": {"this_property": ["Our DFT code, r²SCAN single point with density of states (10 atoms, 243 k-points, 1,156-point k-mesh for the density of states, spin-polarised): 51 s on 16 vCPUs (AMD EPYC)."]}}